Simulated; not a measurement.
{"formula": "PdSi", "space_group": "Pnma", "property": "a calculation that gave no result", "of": {"calculation": "a search for hops in a learned potential", "settings": {"ion": "Pd", "by": "interstitial"}}, "method": {"name": "a search for hops in a learned potential, for the crystal as relaxed in r²SCAN", "program": "UPET 0.3.1, and the DFT code"}, "structure": {"cell": {"a": 5.582, "b": 3.451, "c": 6.132}, "sites": [["Pd", "4c", 0.0029, 0.25, 0.1912], ["Si", "4c", 0.1761, 0.25, 0.5723]], "relaxed_in": "r²SCAN", "starting_structure": "a measured one from the Crystallography Open Database"}, "ground_state": {"method": "r²SCAN", "program": "dft", "energy_above_hull_meV_per_atom": 2, "magnetic_order": "none"}, "notes_on_the_results": {"notes": ["No barrier is given for interstitial Pd, since the search in the learned potential failed to reach the saddle of a hop that may decide the barrier, and a second search, in PET-OMat, gave no sound path either. So DFT had no sound path to calculate. The search ran in the learned potential PET-MAD, in a supercell of 64 atoms that repeats every 10.8 Å, with the crystal's lattice held. The interstitial and its saddles were then relaxed again in a cell of 256 atoms (16.6 Å), whose energies are given. The interstitial is at (0.19, 0.75, 0.40), with 4 Si at 2.28 to 2.32 Å and 6 Pd at 2.64 to 2.75 Å. Energies are counted from the interstitial's lowest form. The lowest hops are one of 3.45 Å along b, with its saddle at 1.36 eV; one in which 2 atoms move, but not in step, by 4.23 and 2.39 Å, at 1.75 eV; one in which 2 atoms move, but not in step, by 2.47 and 2.39 Å, at 1.75 eV; one in which 2 atoms move, but not in step, by 2.39 and 2.39 Å, at 1.89 eV; one in which 2 atoms move, but not in step, by 2.54 and 2.47 Å, at 1.94 eV. Of 19 candidate hops, 13 were followed to a saddle. As the potential relaxes them, without DFT, the hops that it followed to a saddle cross the crystal along b at 1.36 eV, which is at best an upper limit. That figure doesn't count as a value. Halfway along, and roughly relaxed by the potential in the smaller cell, one hop whose saddle wasn't reached lies at 0.10 eV. The search broke down there, so that is no result. Its band had its highest image at 28.59 eV when given up, which is no result either. The search was then repeated with PET-OMat as the potential. As the potential relaxes them, without DFT, the hops that it followed to a saddle cross the crystal along b at 1.30 eV, which is at best an upper limit. That figure doesn't count as a value. Halfway along, and roughly relaxed by the potential in the smaller cell, one hop whose saddle wasn't reached lies at 0.37 eV. The search broke down there, so that is no result. Its band had its highest image at 2.35 eV when given up, which is no result either. Every barrier, place, length and energy here, but the perfect crystal's, comes from structures that the learned potential relaxed and DFT didn't. Fixed settings of the search for hops, unless a run says otherwise: BFGS relaxes the defect's forms to 0.015 eV/Å or for 150 steps, whichever comes first. Each hop is first relaxed halfway along, in up to 5 of the roomiest ways past the atoms in between. Only hops that may bear on a barrier, and a few more, get a band, by one of those ways. Another way gets one only if its middle lies below that band's top, so a lower way can be missed. A band starts with 5 to 9 images between its ends, and has springs of 1 eV/Å² and the improved tangent. FIRE moves it to 0.3 eV/Å or for 25 steps, and then, with its top image climbing and looser limits for the others, to 0.04 eV/Å or for 80 steps. A band that passes a resting place is split there. A top image that hasn't settled is then moved on its own, by BFGS. A hop is given up if its ends relax to other places, if over 0.12 eV/Å is left on its top image, or if an atom jumps over 2.2 Å between images. In a larger cell BFGS relaxes each form and saddle to 0.01 eV/Å or for 110 steps, with a saddle kept from moving along its band. Any band still running 120 minutes into the search is stopped, and so is any relaxation at 180 minutes. Within one search, any second potential only recalculates the energies, with no atom moved, and its figures aren't given here."]}, "run_times": {"this_calculation": ["The learned potential PET-MAD, relaxations and nudged elastic bands for an interstitial's hops, then single points of the smaller cell in PET-OMat (65 atoms, at least 13 paths, minima and saddles relaxed again with 257 atoms): 64 min on 16 vCPUs (AMD EPYC).", "The learned potential PET-OMat, relaxations and nudged elastic bands for an interstitial's hops, then single points of the smaller cell in PET-MAD (65 atoms, at least 16 paths, minima and saddles relaxed again with 257 atoms): 38 min on 16 vCPUs (AMD EPYC).", "Together these used 27 vCPU-hours."]}}